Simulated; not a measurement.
{"what": "Modifying a surface, as before an etch: O replaced by 2 Cl, on bare MgO(100)", "coverage": "8 exchanges in the cell, which is 5.7 per nm², or 1/2 for each (1×1) cell of the unreconstructed face", "series": "The coverage changes, through 1, 4 and 8 in the cell.", "method": "Plane-wave PAW DFT in our DFT code, with a smooth cutoff centred on 570 eV, a Γ-centred 2×2 mesh, a dipole correction, and Gaussian smearing of 0.02 eV, extrapolated to zero. Slabs and gases were relaxed in r²SCAN+rVV10. RPBE, rev-vdW-DF2 and HSE06 are single points on the r²SCAN+rVV10 structures and lattice, and of those only rev-vdW-DF2 has dispersion. The cell keeps the untreated lattice, so a modified layer can be strained. Energies have no zero-point, thermal or spin–orbit terms, and none is a barrier. Each slab's energy had a search for lower electronic states, spin-polarised ones included (a lighter one in HSE06). Each gas is the lowest of a few shapes, in each functional's own lowest spin, which needn't be the measured ground state.", "starting_surface": "Mg₄₈O₄₈, over 140.8 Å². The slab was cut from the bulk crystal, with 3 planes, of which the lowest is held. Its back is bare and relaxed.", "search": "Basin hopping with short anneals, on the learned potentials PET-MAD-XS and PET-MAD-S (1.6), which have no spin, tried 31,192 structures, with the added atoms on the surface, in its bonds and beneath it. From the lowest, 200 more were tried on another learned potential. The lowest structures at a lower coverage (repeated at other sites), at a neighbouring coverage (after a further search) and with other added elements were also tried here, first on a learned potential. The structure shown was missed by this coverage's own search, and found by a further search from a neighbouring coverage's lowest. The surface's own atoms could move, but none was added or lost beyond the exchange, which fixes only the net composition. A structure didn't count if a molecule had come off, if two like added atoms had bonded, if one lay among the held atoms, or if it stood over 6 Å above the starting top. DFT calculated 24 of them and relaxed 11, with PET-MAD-S choosing the optimiser's steps. The lowest in this cell needn't be the real surface's form, nor one that it can reach.", "known_errors": "This surface's values haven't been checked against measurements. On elemental metals, r²SCAN+rVV10 overbound 14 measured adatoms by a mean 12% of their bonds (0.41 eV), and RPBE erred by 5%. Against nine measured enthalpies of reactions among main-group gases, the bare electronic energies were off by a mean 2% (0.16 eV) in r²SCAN+rVV10, 8% in RPBE, 5% in rev-vdW-DF2 and 2% in HSE06. Against four of tungsten's fluorides, which also lack spin–orbit coupling, r²SCAN+rVV10 overbound by a mean 7% (0.9 eV). Removal energies haven't been checked against measurements, and aren't etch rates. They can jump by several eV between coverages, with how well the hole heals. Of about 1,600 whose remaining atoms another calculation also reached, a fifth were over 10% lower with the rest in its lowest known form. RPBE's removal energies can be far below the others'. In one test each on Si, TiN and HfO₂, relaxing the slabs in RPBE at its own volume raised them by 1, 5 and 19% (up to 0.65 eV), which closed under a fifth of that difference. A second search, twice as hard and from another seed, ended over 0.05 eV a cell above or below the first in 3 of 78 plain overlayers, and in 33 of 76 rebuilt layers. Those 33 differed by a median 3% of the mean reaction energy (0.04 eV), and four by over 10%. On the same structures and one k-point, VASP differed from our DFT code by a mean 0.7% in both 173 reaction energies (0.01 eV) and 100 removal energies (0.03 eV). Lower structures can still have been missed. A rebuilt layer's shift of levels depends on the structure that its search ended in, which all the methods share. In 76 such layers a second search moved it by a mean 22% (0.24 eV) in r²SCAN+rVV10, and by up to 2 eV, with a change of sign. It moved 78 plain overlayers' shifts by a mean 4%, and seven of those by 0.05 to 0.5 eV.", "lowest_structure_in_r²SCAN+rVV10": "Back bonds broken in the cell, besides those of the atoms that were exchanged: 6. Added atoms that lie beneath a neighbour: 6. Atoms other than H, N, O, S and halogens that lie over 1.2 Å from the starting places that they best match: 6 Mg (up to 5.4 Å; 6 lifted by over 1.5 Å, and at most 2.5). New bonds among the surface's own atoms: 2 Mg–O.", "reaction_energies_eV (negative is downhill)": [{"reaction": "O(surface) + 2 HCl(g) → 2 Cl(surface) + H₂O(g)", "mean_from_the_starting_surface": {"r²SCAN+rVV10": -1.16, "RPBE": -0.63, "rev-vdW-DF2": -0.98, "HSE06": -0.96}, "methods_on_its_sign": "they agree", "mean_from_4_to_8_in_the_cell": {"r²SCAN+rVV10": -1.1, "RPBE": -0.59, "rev-vdW-DF2": -0.97, "HSE06": -0.87}}, {"reaction": "O(surface) + Cl₂(g) → 2 Cl(surface) + 1/2 O₂(g)", "mean_from_the_starting_surface": {"r²SCAN+rVV10": -0.59, "RPBE": -0.08, "rev-vdW-DF2": -0.28, "HSE06": -0.31}, "methods_on_its_sign": "they agree"}], "taking_off_an_atom": {"about": "The energy to take one atom of the surface into the gas, alone or with ligands from within 5 Å. PET-MAD-S ranked up to 12 unlike atoms that have enough within that reach, mostly with only their own and the nearest others, and DFT relaxed what the easiest of those left behind. That had no further search, so each value is an upper bound on its reaction's energy in this cell. A lone atom was taken from a modified site. Bonds and moves are net changes, since a like atom can drop into the hole. Only these products were tried.", "from_this_surface": [{"leaves_as": "MgCl₂(g)", "its_unpaired_electrons_in_r²SCAN+rVV10": 0, "energy_eV": {"r²SCAN+rVV10": 3.6, "RPBE": 1.93, "rev-vdW-DF2": 3.2, "HSE06": 2.73}, "methods_on_the_sign": "they agree", "bonds_cut": {"Mg–O": 1, "Mg–Cl": 6}, "its_ligands": "It had 2 of its 2 ligands already.", "atoms_tried": 6, "largest_move_of_the_rest_Å": 0.3}]}, "the_modified_layer": {"about": "All in r²SCAN+rVV10, as means over each group. For the surface's own atoms, two numbers are the values before and after the modification. Bonds are judged by distance. A back bond joins two of the starting surface's atoms, other than H and terminal groups, and counts as broken once it's 25% longer or another atom has gone into it. ICOHP (more negative for a stronger covalent bond, and not a bond energy) and the bond order ICOBI come from our DFT code's own, still provisional projection, and compare only between bonds of the same elements. Bader's charges are left out where their basins are in doubt. Löwdin's depend on the projection, and show only trends.", "added_atoms": [{"atoms": "8 Cl, bonded to 3 Mg", "height_over_those_Å": 1.31, "Bader_charge_e": -0.87, "Löwdin_charge_e": -0.67, "Cl–Mg": {"length_Å": 2.511, "range_Å": [2.4, 2.71], "ICOHP_eV": -1.15, "ICOBI": 0.14}}, {"atoms": "4 Cl, bonded to 4 Mg, with at least one of those over 0.6 Å above it", "height_over_those_Å": 0.45, "Bader_charge_e": -0.89, "Löwdin_charge_e": -0.65, "Cl–Mg": {"length_Å": 2.524, "range_Å": [2.48, 2.57], "ICOHP_eV": -1.02, "ICOBI": 0.12}}, {"atoms": "2 Cl, bonded to 5 Mg, with at least one of those over 0.6 Å above it", "height_over_those_Å": -0.03, "Bader_charge_e": -0.92, "Löwdin_charge_e": -0.64, "Cl–Mg": {"length_Å": 2.512, "range_Å": [2.44, 2.59], "ICOHP_eV": -0.92, "ICOBI": 0.1}}, {"atoms": "2 Cl, bonded to 2 Mg", "height_over_those_Å": 1.16, "Bader_charge_e": -0.85, "Löwdin_charge_e": -0.7, "Cl–Mg": {"length_Å": 2.518, "ICOHP_eV": -1.35, "ICOBI": 0.2}}], "lowest_and_highest_added_atom_over_the_starting_top_Å": [0.23, 2.92], "mean_distance_to_the_nearest_like_added_atom_Å": {"Cl": 3.22}, "the_surface's_atoms": [{"atoms": "6 Mg, bonded to 1 Cl of the added atoms", "rise_Å": -0.03, "Bader_charge_e": [1.74, 1.74], "change_of_Löwdin_charge_e": 0.0, "back_bonds_an_atom": {"before": 6.0, "kept": 5.0, "lost_in_the_exchange": 1.0}, "kept_back_bonds": {"to": "O", "length_Å": [2.102, 2.096], "ICOHP_eV": [-1.41, -1.44], "ICOBI": [0.145, 0.153]}}, {"atoms": "4 Mg, bonded to 2 Cl of the added atoms", "rise_Å": 0.12, "Bader_charge_e": [1.74, 1.74], "change_of_Löwdin_charge_e": -0.04, "back_bonds_an_atom": {"before": 5.0, "kept": 4.0, "lost_in_the_exchange": 1.0}, "kept_back_bonds": {"to": "O", "length_Å": [2.094, 2.065], "ICOHP_eV": [-1.36, -1.43], "ICOBI": [0.159, 0.153]}}, {"atoms": "4 Mg, bonded to 3 Cl of the added atoms", "rise_Å": 0.15, "Bader_charge_e": [1.74, 1.73], "change_of_Löwdin_charge_e": -0.05, "back_bonds_an_atom": {"before": 5.0, "kept": 3.0, "lost_in_the_exchange": 2.0}, "kept_back_bonds": {"to": "O", "length_Å": [2.092, 2.046], "ICOHP_eV": [-1.34, -1.49], "ICOBI": [0.155, 0.162]}}, {"atoms": "2 lifted Mg, bonded to 4 Cl of the added atoms", "rise_Å": 2.52, "Bader_charge_e": [1.74, 1.73], "change_of_Löwdin_charge_e": -0.04, "back_bonds_an_atom": {"before": 5.0, "kept": 0.0, "broken": 1.0, "lost_in_the_exchange": 4.0, "new": {"O": 1.0}}}, {"atoms": "4 lifted Mg, bonded to 5 Cl of the added atoms", "rise_Å": 1.8, "Bader_charge_e": [1.74, 1.75], "change_of_Löwdin_charge_e": -0.04, "back_bonds_an_atom": {"before": 5.0, "kept": 1.0, "broken": 1.0, "lost_in_the_exchange": 3.0}, "kept_back_bonds": {"to": "O", "length_Å": [2.098, 2.142], "ICOHP_eV": [-1.41, -1.16], "ICOBI": [0.17, 0.14]}}], "broken_back_bonds_in_the_cell": 6}, "levels_eV": {"about": "The edges are the highest filled and lowest empty levels on the mesh, from the vacuum over the top face. The whole slab's are often states of its untreated back, so the upper half's take only levels with a third or more of their weight above about the starting slab's middle, and can jump by 1 eV or more as a level crosses that share. They are a thin slab's, which may be surface states, and aren't the bulk's ionisation energy or electron affinity.", "edges": {"r²SCAN+rVV10": {"before": {"whole_slab": [-5.46, -1.36], "upper_half": [-5.46, -1.36]}, "after": {"whole_slab": [-7.44, -3.43], "upper_half": [-7.61, -2.17]}}, "HSE06": {"before": {"whole_slab": [-6.11, -1.23], "upper_half": [-6.11, -1.23]}, "after": {"whole_slab": [-8.23, -3.42], "upper_half": [-8.24, -2.12]}}}, "rise_of_the_vacuum_level_over_the_held_atoms'_potential": {"r²SCAN+rVV10": 2.18, "RPBE": 2.16, "rev-vdW-DF2": 2.06, "HSE06": 2.31}}, "other_structures": {"others_that_r²SCAN+rVV10_relaxed_to_within_0.01_to_0.2_eV_a_cell": 0, "some_with_other_sites_or_bonds (which needn't be the next lowest)": [{"r²SCAN+rVV10_energy_above_this_one_eV_a_cell": 0.45, "added_atoms": "7 Cl bonded to 3 Mg; 5 Cl bonded to 4 Mg, with at least one of those over 0.6 Å above it; 3 Cl bonded to 2 Mg; 1 Cl bonded to 5 Mg, with at least one of those over 0.6 Å above it. Broken bonds of the surface's own: 7. New ones: 1."}, {"r²SCAN+rVV10_energy_above_this_one_eV_a_cell": 0.65, "added_atoms": "8 Cl bonded to 2 Mg; 4 Cl bonded to 3 Mg; 3 Cl bonded to 4 Mg, with at least one of those over 0.6 Å above it; 1 Cl bonded to 3 Mg, with at least one of those over 0.6 Å above it. Broken bonds of the surface's own: 5. New ones: 1."}]}, "structure": {"about": "Relaxed in r²SCAN+rVV10, in Cartesian Å, and without its 32 deepest atoms.", "cell": [[11.866, 0.0, 0.0], [0.0, 11.866, 0.0], [0.0, 0.0, 24.0]], "added": ["Cl 8.61 10.38 9.16", "Cl 3.22 10.38 9.16", "Cl 5.91 6.07 9.11", "Cl 5.91 2.81 9.11", "Cl 9.34 6.12 9.01", "Cl 2.49 6.12 9.00", "Cl 2.49 2.76 9.00", "Cl 9.34 2.76 9.00", "Cl 11.85 8.63 8.86", "Cl 11.85 0.26 8.86", "Cl 4.36 7.79 6.68", "Cl 7.47 7.79 6.68", "Cl 4.36 1.10 6.68", "Cl 7.47 1.10 6.68", "Cl 1.74 10.38 6.47", "Cl 10.09 10.38 6.47"], "others": ["Mg 4.18 4.44 8.73", "Mg 7.65 4.44 8.73", "Mg 9.57 8.35 8.00", "Mg 2.26 0.53 8.00", "Mg 2.26 8.35 8.00", "Mg 9.57 0.53 8.00", "O 4.38 4.44 6.63", "O 7.45 4.44 6.63", "Mg 5.91 3.01 6.47", "Mg 5.91 5.87 6.47", "O 1.41 7.33 6.32", "O 1.41 1.56 6.32", "O 10.42 1.56 6.32", "O 10.42 7.33 6.32", "Mg 9.06 3.00 6.32", "Mg 2.77 5.89 6.32", "Mg 2.77 3.00 6.32", "Mg 9.06 5.89 6.32", "Mg 11.85 5.88 6.25", "Mg 11.85 3.01 6.25", "Mg 11.85 0.24 6.24", "Mg 11.85 8.65 6.24", "O 1.42 4.44 6.19", "O 10.41 4.44 6.19", "O 5.91 2.96 4.36", "O 5.91 5.93 4.36", "O 3.00 5.93 4.22", "O 8.83 5.93 4.22", "O 3.00 2.96 4.22", "O 8.83 2.96 4.22", "O 11.85 8.91 4.20", "O 11.85 11.84 4.20", "Mg 1.52 7.45 4.18", "Mg 10.31 1.43 4.18", "Mg 10.31 7.45 4.18", "Mg 1.52 1.43 4.18", "Mg 7.40 4.44 4.17", "Mg 4.42 4.44 4.17", "O 11.85 2.94 4.12", "O 11.85 5.94 4.12", "Mg 1.44 4.44 4.12", "Mg 10.39 4.44 4.12", "Mg 4.43 1.36 4.12", "Mg 4.43 7.52 4.12", "Mg 7.40 1.36 4.12", "Mg 7.40 7.52 4.12", "Mg 4.44 10.38 4.08", "Mg 7.39 10.38 4.08", "O 5.91 11.84 4.06", "O 5.91 8.91 4.06", "Mg 1.54 10.38 4.04", "Mg 10.29 10.38 4.04", "O 2.96 11.84 4.03", "O 2.96 8.91 4.03", "O 8.87 8.91 4.03", "O 8.87 11.84 4.03"]}, "run_times": ["r²SCAN+rVV10 relaxation of the starting surface in our DFT code, with other functionals' single points (96 atoms): 592 s on 16 vCPUs (AMD EPYC).", "r²SCAN+rVV10 relaxations of a gas in our DFT code, with other functionals' single points, 5 runs (2 to 3 atoms): 93 to 998 s each on 8 vCPUs (AMD EPYC, Intel Xeon).", "relaxations with the treatment undone, on the learned potential PET-MAD-S (1.6): 126 s on 16 vCPUs (Intel Xeon).", "HSE06 single points in our DFT code, from r²SCAN+rVV10's states (96 atoms): 1,001 s on 32 vCPUs (AMD EPYC 9755).", "basin hopping on the learned potentials PET-MAD-XS and PET-MAD-S (1.6), 3 runs (104 atoms): 2,687 to 3,293 s each on 16 vCPUs (AMD EPYC).", "random changes to structures, with no calculation: 7 s on 4 vCPUs (Intel Xeon).", "relaxations with a learned potential, and not DFT, 5 runs (104 atoms): 1 to 26 s each on one shared H100.", "r²SCAN+rVV10 relaxations of a coverage's candidates in our DFT code, with other functionals' single points, 2 runs (104 atoms): 544 to 3,642 s each on 16 vCPUs (AMD EPYC, AMD EPYC 9755).", "r²SCAN+rVV10 relaxations of the surfaces that products leave behind, in our DFT code, with other functionals' single points (101 atoms): 509 s on 16 vCPUs (Intel Xeon).", "HSE06 single points in our DFT code, from r²SCAN+rVV10's states (104 atoms): 61 s on one H100."]}